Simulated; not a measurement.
{"formula": "MoCrRhIr", "space_group": "Pmmm", "property": "magnetic moments under pressure", "method": {"name": "r²SCAN, from cells of slightly less and more volume with the shape and atoms relaxed, at 0 K", "program": "dft", "known_error": "In our tests of r²SCAN on three strongly magnetic metals, the net moment's fall with pressure was within 12% of the measured one in two of them, but three times too small in YFe₂, and in 29 crystals whose d ln m/d ln V was 1 or more, another meta-GGA found no magnetic order in half, and typically differed by a factor of two in the rest."}, "notes": ["The values leave out spin–orbit coupling.", "The remaining notes are on the crystal's structure and ground state.", "r²SCAN puts the magnetic metals Cr, Fe and Co too low in energy beside many of their compounds, so one that has been made can seem unstable, most of all where that element is among its competing phases.", "r²SCAN can give a metal moments that are too large, or that the real one lacks, and can choose the wrong order."], "values": {"log_moment_slope_with_log_volume": 2.61, "hydrostatic_bulk_modulus_GPa": 246}, "structure": {"cell": {"a": 3.793, "b": 3.838, "c": 3.865}, "sites": [["Mo", "1a", 0, 0, 0], ["Cr", "1g", 0, 0.5, 0.5], ["Rh", "1d", 0.5, 0, 0.5], ["Ir", "1f", 0.5, 0.5, 0]], "relaxed_in": "r²SCAN", "starting_structure": "a calculated one from the Alexandria database"}, "ground_state": {"method": "r²SCAN", "program": "dft", "energy_above_hull_meV_per_atom": 71, "magnetic_order": "ferrimagnetic"}, "notes_on_the_results": {"notes": ["With 2% less and more volume (steps of 0.02 in ln V), and the shape and atoms relaxed, in the same magnetic order, the pressure changes by +5.16 and −4.69 GPa, which is a bulk modulus of 246 GPa. Each 1% of volume changes a by 0.27%, b by 0.33% and c by 0.40%.", "The integral of the spin density's size, which is 0.95 μB per atom, changes by −5.38% when squeezed and by +5.07% when stretched, so d ln m/d ln V is 2.61. The net moment changes by −0.056 and +0.047 μB per formula unit."]}, "run_times": {"this_property": ["r²SCAN relaxation in a fixed cell, 6 runs (4 atoms, 3,718 k-points, spin-polarised, 1 step): 19 to 28 s each on 16 vCPUs (Intel Xeon), summing to 2.4 min."]}}